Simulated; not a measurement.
{"formula": "Sr2HfIrO6", "space_group": "Fm-3m", "property": "orbital make-up of the electronic states", "method": {"name": "r²SCAN, with Löwdin's projections of the states", "program": "our DFT code", "known_error": "In our tests on 61 crystals, our DFT code and VASP agreed within 0.05 eV on a centre and 1 point on a share nine times in ten, but another choice of orbitals often changes a share by 10 to 60% of itself, and typically moves a centre by 0.1 eV, or by 0.3 for an early metal's d and 0.7 for a metal's p."}, "notes": ["Our DFT code projects the states on free atoms' orbitals, made orthogonal by Löwdin's method, and our own script averages over energy, so counts and shares are approximate.", "A shell's centre is the mean energy of the middle 80% of its filled states, over all its element's atoms, and its marks are the means around their 10% and 90% points. Its count includes its share of the bonds, so a formally empty shell has one too.", "What a shell has below the lowest energy that is counted, as in the 2s bands of N, O and F, is left out, so its count can be short.", "Energies are from the Fermi level, and states are counted down to −12 eV. A shell may have gaps between its marks, so its centre is a mean and needn't be a level. Weight in a distant band can pull a mark far out, and the centre too.", "Densities of states are of both spins, and are converged to about 5%, except beside narrow peaks and in dips. Those at the Fermi level are averaged over about 0.1 eV, so beside a steep edge they take in its tail.", "The rest of the states lies in shells that aren't named, such as most elements' outer s, or in no orbital, as between the atoms. Most metals' empty p shells aren't projected on, so their neighbours' counts and shares take in part of that weight.", "The empty d shell of Sr is projected on for the shares, and not for the counts.", "The d shell of Sr is wide enough to take in part of the neighbours' states, so its weight at the Fermi level can be too high.", "These states are calculated without spin–orbit coupling, which would split Hf 5d and Ir 5d.", "The remaining notes are on the crystal's structure and ground state.", "Without a U, r²SCAN can turn an insulating oxide or halide with moments into a metal.", "The magnetic orders were compared without spin–orbit coupling, which is strong on Ir, and can change which is lowest.", "r²SCAN can give a metal moments that are too large, or that the real one lacks, and can choose the wrong order."], "caution": "The crystal's structure or ground state is in some doubt; see the notes after the results.", "values": {"filled_shells": {"Hf 5d": {"electrons_per_atom": 1.9, "centre_eV": -4.99, "lower_mark_eV": -7.1, "upper_mark_eV": -2.0}, "Ir 5d": {"electrons_per_atom": 6.7, "centre_eV": -3.77, "lower_mark_eV": -7.0, "upper_mark_eV": -0.3}, "O 2p": {"electrons_per_atom": 5.1, "centre_eV": -4.22, "lower_mark_eV": -6.7, "upper_mark_eV": -2.1}}, "states_at_the_fermi_level_per_eV_per_atom": 0.31, "mean_states_per_eV_per_atom_in_ranges_from_the_fermi_level": {"−1.5 to 0 eV": 0.33, "−0.3 to 0 eV": 0.43, "0 to 0.3 eV": 0.25, "0 to 1.5 eV": 0.067}, "shares_at_the_fermi_level_percent": {"Ir 5d": 59, "O 2p": 36, "Sr 4d": 3, "Hf 5d": 1, "the rest": 2}, "states_at_the_fermi_level_per_eV_per_atom_of_its_element": {"Sr 4d": 0.043, "Hf 5d": 0.03, "Ir 5d": 1.79, "O 2p": 0.18}}, "structure": {"cell": {"a": 8.049}, "sites": [["Sr", "8c", 0.25, 0.25, 0.25], ["Hf", "4a", 0, 0, 0], ["Ir", "4b", 0.5, 0.5, 0.5], ["O", "24e", 0.2536, 0, 0]], "relaxed_in": "r²SCAN", "starting_structure": "a calculated one from the Alexandria database"}, "ground_state": {"method": "r²SCAN", "program": "our DFT code", "energy_above_hull_meV_per_atom": 14, "magnetic_order": "ferromagnetic"}, "notes_on_the_results": {"notes": ["Within 1.5 eV of the Fermi level the density of states, per eV and atom and averaged over about 0.1 eV, is highest (0.49) at −0.30 eV. It stays above half of that from −1.03 to +0.18 eV. Within 1.5 eV of the Fermi level it is lowest (0.000) at the upper end of that range.", "The remaining notes are on the crystal's structure and ground state.", "The Ir ions lie on a symmetry axis and, by a rough count from the net moment, may have their d level partly filled. Uniform strains that split it led to no clearly lower state, but no run started from a Jahn–Teller distortion that alternates from ion to ion. So r²SCAN could have missed a gap that needs such a distortion, or an order of the orbitals or charges.", "Spin–orbit coupling takes the ground state's largest spin moment from 0.45 to 0.14 μB."]}, "run_times": {"this_property": ["Our DFT code, r²SCAN single point with density of states, 2 runs (10 atoms, 8×8×8 k-mesh, 14×14×14 k-mesh for the density of states, spin-polarised): 16 to 19 s each on 16 vCPUs (AMD EPYC).", "Of these, the runs added for the analysis of the shells (methods run: r²SCAN) used 5.1 vCPU-minutes.", "Of these, the runs added for the analysis of the Fermi level (methods run: r²SCAN) used 4.3 vCPU-minutes.", "A calculation may also rest on runs that weren't added for it."]}}